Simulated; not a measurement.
{"formula": "Ta4Cr2Ge3C3", "space_group": "C2/c", "property": "magnetic ground state among collinear orders", "method": {"name": "r²SCAN", "program": "dft", "known_error": "On metals of V to Ni other than oxides and halides in our tests, it told rightly whether a magnet has a net moment or is an antiferromagnet in 82 of 96, made strong magnets' net moments 14% too large on average, and gave moments to 13 of 22 that have no magnetic order. Its competing phases and elements may have used any of our builds. Put on one zero, their energies agreed within 0.13 meV per atom in nine of ten, but about one magnetic run in fifty ended in another state."}, "notes": ["The moments are spins alone, and a site's is that within a sphere whose radius is about 0.4 of its atom's shortest bond.", "A label such as Ge1 counts that element's sites, in the structure's order.", "The values with spin–orbit coupling rest on a further run, with no atom moved and the spins started along c. All the others leave it out.", "r²SCAN puts the magnetic metals Cr, Fe and Co too low in energy beside many of their compounds, so one that has been made can seem unstable, most of all where that element is among its competing phases.", "Plain r²SCAN's moments in the antiferromagnetic metals that we tested were about right where the measured ones are large, but 1 to 2 μB too high where those are about 2 μB or less. Plain r²SCAN also gives moments, small or large, to many metals that have no magnetic order."], "caution": "Some of these results are doubtful; see the notes after them.", "values": {"magnetic_order": "antiferromagnetic", "kind_of_order_is_decided_in_this_method": true, "net_moment_μB_per_formula_unit": 0.0, "site_moments_μB": {"Cr": [1.97, -1.97], "Ge1": [0.05, -0.05], "Ge2": [0.04, -0.04]}, "with_spin_orbit": {"sizes_of_spin_moments_μB": {"Cr": 1.98}}, "without_it_on_the_same_k_points": {"sizes_of_spin_moments_μB": {"Cr": 1.98}}, "list_of_orders": [{"order": "the ground state's order (spins opposed in all of the Cr–Cr pairs at 2.86 Å, none at 3.99 Å and none at 4.32 Å)", "energy_meV_per_magnetic_atom": -25}, {"order": "parallel spins", "energy_meV_per_magnetic_atom": 0}, {"order": "spins opposed in all of the Cr–Cr pairs at 2.86 Å, none at 3.99 Å and all at 4.32 Å", "energy_meV_per_magnetic_atom": 17.5}, {"order": "spins opposed in none of the Cr–Cr pairs at 2.86 Å, none at 3.99 Å and half at 4.32 Å", "energy_meV_per_magnetic_atom": 26}]}, "structure": {"cell": {"a": 9.488, "b": 5.479, "c": 12.738, "beta": 104.33}, "sites": [["Ta", "8f", 0.1149, 0.0881, 0.0947], ["Ta", "8f", 0.2212, 0.0806, 0.405], ["Cr", "8f", 0.0508, 0.4194, 0.9134], ["Ge", "4e", 0, 0.8853, 0.25], ["Ge", "8f", 0.1515, 0.4311, 0.2505], ["C", "4c", 0.25, 0.25, 0], ["C", "8f", 0.0836, 0.2509, 0.4997]], "relaxed_in": "r²SCAN", "starting_structure": "a calculated one from the Open Quantum Materials Database"}, "ground_state": {"method": "r²SCAN", "program": "dft", "energy_above_hull_meV_per_atom": 68}, "notes_on_the_results": {"notes": ["By their coarse meshes of k-points, the list's energies can be several meV off.", "Spins are opposed in all of the Cr–Cr pairs at 2.76 Å. The spins form (1 0 −1) layers 1.9 to 2.3 Å apart, two up and two down.", "This is the lowest state found from 12 collinear starts. The list's distances and energies, per Cr, are from rougher runs with fewer k-points, on the structure relaxed from parallel spins. With the two compared states relaxed and with the full k-points, this state lies 43 meV per Cr below parallel spins. The list leaves out further states, from +33 up."]}}